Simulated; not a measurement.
{"material": "amorphous Ge₂₅Ga₁₉Se₄₆Te₁₀", "family": "infrared chalcogenide glasses", "design": {"base": "Se", "second": "Te", "second_percent": 10, "third": "Ge", "third_percent": 25, "fourth": "Ga", "fourth_percent": 19}, "nominal_atomic_percent": {"Ga": 19.0, "Ge": 25.0, "Se": 46.0, "Te": 10.0}, "method": "One cell of this glass, which learned potentials quenched from the melt and DFT then relaxed. One cell's values scatter about the glass's. The melts were cooled under a load, which was chosen to bring six trial glasses near their measured densities. So fast a quench leaves more disorder than a real glass has, and the composition may really crystallise or unmix. VASP then calculated the cells in r²SCAN+rVV10 at one k-point, without spin. A cell counts as relaxed if no force is over 0.15 eV/Å. A learned potential proposes how the ions follow a strain or a field, and directions in which it slides are pinned. That can leave one cell's modulus a fifth too high. The moduli are Voigt's averages, an upper bound. Neighbours are counted within 0.4 Å of the sum of their covalent radii but not across four-membered rings, and their means are over the atoms. The mean bond length averages each kind of bond's median. The formation energy is from the elements' crystals and molecules, whose runs had their own cutoff and k-meshes, with no correction. The electrons' responses are plain r²SCAN's. The spectrum is of independent electrons on a finer mesh, with the empty bands raised by HSE06's shift. Tauc's line is fitted where α is 100,000 to 400,000 per cm. The index is at 1550 nm, from that spectrum alone. The index leaves out the defects' absorption, below the Tauc gap or under 0.25 eV in r²SCAN. A nearly gapless cell's index can be a fifth from the others'.", "check_against_measurements": {"summary": "Against measurements on chalcogenide films and glasses, this method's mean error, and its root-mean-square error in a change, were: density 3% low and 4% (32 cases, and 1 with no value); Young's modulus 14% low and 20% (32 cases); index 7% high and 11% (18 cases); dielectric constant κ 4% high and 24% (8 cases, and 2 with no value); Tauc gap 22% low and 29% (27 cases). Over amorphous materials of all sorts, they were 1% high and 2% for 50 bond lengths, and 1% high and 13% for 53 coordination numbers. Between like materials the Tauc gap did no better than predicting no change. There were too few cases to judge dielectric constant κ. No formation energy or thermal conductivity was compared.", "properties": {"density": {"bar": "met", "least_change_taken_as_resolved": "10%"}, "Young's modulus": {"bar": "missed, with an error in a change of 20%, against a bar of 13% and 44% for predicting no change", "least_change_taken_as_resolved": "22%"}, "refractive index": {"bar": "missed, with an error in a change of 11%, against a bar of 3.5% and 22% for predicting no change", "least_change_taken_as_resolved": "13%"}, "mean bond length": {"bar": "missed, with an error in a change of 2.7% among films, against a bar of 2% and 22% for predicting no change", "least_change_taken_as_resolved": "4%"}, "mean coordination number": {"bar": "missed, with an error in a change of 13% (15% among films), against a bar of 10% and 69% for predicting no change", "least_change_taken_as_resolved": "17%"}}, "failed": {"Tauc gap, between like materials": "an error in a change of 29%, against a bar of 9% and 24% for predicting no change"}}, "atoms_in_the_cell": {"Ga": 20, "Ge": 26, "Se": 48, "Te": 10}, "density_g_per_cm3": 4.787, "youngs_modulus_gpa": 25.389, "mean_coordination": 3.058, "mean_bond_length_angstrom": 2.531, "formation_energy_ev_per_atom": -0.316, "static_dielectric_constant": 16.847, "refractive_index": 2.995, "tauc_gap_ev": 1.269, "bulk_modulus_gpa": 20.558, "shear_modulus_gpa": 9.809, "electronic_dielectric_constant": 8.475, "hse06_gap_between_levels_at_gamma_ev": 1.163, "failures": [], "structure_from_the_learned_potential": {"cubic_cell_side_angstrom": 14.202, "positions_angstrom": {"Ga": [[7.094, 8.633, 9.282], [10.619, 9.319, 9.695], [6.668, 13.991, 8.837], [4.886, 5.169, 12.324], [12.03, 2.995, 13.372], [13.635, 5.396, 1.753], [14.2, 9.364, 10.191], [11.803, 10.58, 12.928], [4.719, 2.785, 0.214], [1.326, 3.784, 13.006], [13.17, 0.781, 8.177], [7.819, 10.078, 12.255], [8.088, 5.034, 5.263], [11.561, 7.351, 12.931], [10.089, 1.283, 9.994], [13.151, 3.753, 10.034], [13.574, 12.841, 5.152], [2.115, 6.018, 10.053], [9.593, 7.261, 6.787], [0.896, 3.582, 7.749]], "Ge": [[2.239, 0.787, 7.027], [2.955, 9.466, 4.516], [2.348, 8.55, 14.006], [10.951, 1.532, 2.752], [11.791, 1.887, 6.442], [5.553, 10.507, 0.831], [3.299, 9.399, 9.325], [5.022, 7.182, 5.76], [13.294, 9.638, 2.72], [4.561, 12.308, 7.13], [7.833, 6.978, 10.983], [2.181, 13.488, 1.025], [4.945, 1.859, 5.363], [11.603, 10.048, 5.979], [8.989, 10.413, 1.698], [2.513, 11.523, 12.673], [3.494, 5.474, 2.181], [6.084, 8.32, 2.06], [12.538, 12.072, 1.88], [11.576, 6.839, 4.129], [3.678, 1.528, 9.084], [5.51, 0.548, 2.172], [6.229, 4.848, 8.204], [10.107, 13.53, 13.836], [11.729, 4.098, 4.899], [10.095, 13.244, 7.732]], "Se": [[13.963, 10.44, 5.111], [10.064, 12.687, 2.056], [13.878, 13.804, 2.98], [5.675, 4.904, 5.26], [1.17, 2.417, 5.697], [4.338, 13.226, 9.347], [4.305, 9.89, 13.028], [10.263, 1.803, 0.301], [3.666, 7.023, 11.558], [14.142, 1.951, 13.512], [12.588, 12.767, 13.63], [0.493, 1.918, 9.676], [10.914, 9.111, 0.4], [1.268, 10.943, 0.394], [5.469, 5.086, 0.512], [2.979, 4.551, 8.416], [11.298, 13.679, 5.563], [8.587, 7.28, 4.643], [11.024, 3.302, 11.109], [12.998, 4.694, 7.886], [6.442, 10.58, 10.391], [3.612, 13.782, 5.44], [1.541, 5.484, 0.511], [9.973, 10.955, 11.367], [6.949, 4.737, 11.024], [5.838, 1.884, 7.741], [14.045, 7.022, 3.423], [12.55, 10.345, 8.824], [8.851, 5.069, 7.633], [1.577, 11.215, 10.471], [1.25, 7.889, 8.751], [11.735, 13.717, 9.691], [5.333, 7.412, 8.181], [3.556, 8.013, 1.961], [10.987, 9.361, 3.585], [7.436, 11.661, 14.05], [11.752, 5.357, 0.134], [0.207, 5.301, 11.435], [8.954, 9.307, 7.904], [7.653, 7.86, 13.16], [0.497, 13.268, 7.324], [2.999, 10.53, 7.043], [13.494, 8.84, 12.453], [11.987, 7.594, 6.512], [3.551, 3.08, 12.246], [9.584, 1.597, 7.604], [2.718, 7.151, 5.422], [6.471, 1.169, 0.124]], "Te": [[7.892, 0.427, 11.027], [5.761, 9.415, 4.581], [9.499, 3.835, 3.388], [3.269, 1.954, 2.244], [7.089, 0.883, 4.128], [4.376, 12.312, 2.347], [10.546, 6.807, 10.571], [3.35, 13.871, 12.772], [13.266, 3.076, 2.915], [7.126, 12.255, 6.941]]}}, "structure_relaxed_by_dft": {"cubic_cell_side_angstrom": 14.254, "positions_angstrom": {"Ga": [[7.083, 8.551, 9.354], [10.654, 9.302, 9.754], [6.693, 14.068, 8.898], [4.97, 5.246, 12.414], [12.056, 3.027, 13.456], [13.652, 5.349, 1.75], [0.073, 9.312, 10.169], [11.885, 10.595, 12.955], [4.698, 2.921, 0.276], [1.351, 3.886, 13.074], [13.241, 0.707, 8.262], [7.834, 10.148, 12.333], [8.095, 4.916, 5.327], [11.589, 7.356, 12.996], [10.141, 1.27, 10.03], [13.218, 3.729, 10.099], [13.677, 12.727, 5.26], [2.181, 5.986, 10.047], [9.584, 7.201, 6.82], [0.905, 3.511, 7.779]], "Ge": [[2.295, 0.667, 7.051], [3.061, 9.727, 4.632], [2.326, 8.695, 13.938], [10.947, 1.488, 2.779], [11.905, 1.798, 6.467], [5.47, 10.706, 0.762], [3.489, 9.255, 9.29], [5.451, 7.486, 5.278], [13.417, 9.528, 2.799], [4.629, 12.325, 7.165], [7.806, 6.97, 11.143], [2.031, 13.954, 0.876], [5.004, 1.967, 5.383], [11.64, 9.985, 6.057], [9.019, 10.42, 1.708], [2.408, 11.663, 12.689], [3.411, 5.742, 2.268], [5.968, 8.631, 2.161], [12.671, 11.978, 1.928], [11.568, 6.784, 4.15], [3.692, 1.495, 9.116], [5.446, 0.542, 2.169], [6.068, 4.962, 8.01], [10.192, 13.515, 13.904], [11.771, 4.074, 4.922], [10.1, 13.29, 7.749]], "Se": [[14.032, 10.313, 5.245], [10.146, 12.655, 2.081], [14.038, 13.675, 3.085], [5.737, 4.585, 5.431], [1.144, 2.286, 5.742], [4.385, 13.247, 9.403], [4.276, 10.09, 12.988], [10.324, 1.753, 0.325], [3.74, 7.044, 11.515], [14.208, 2.045, 13.598], [12.686, 12.764, 13.735], [0.496, 1.888, 9.758], [11.005, 9.126, 0.396], [1.241, 11.001, 0.38], [5.391, 5.233, 0.598], [3.015, 4.485, 8.398], [11.378, 13.619, 5.588], [8.526, 7.206, 4.69], [11.093, 3.282, 11.18], [13.071, 4.665, 7.948], [6.535, 10.598, 10.412], [3.602, 13.677, 5.467], [1.482, 5.601, 0.522], [10.023, 10.978, 11.418], [7.062, 4.711, 11.314], [5.857, 1.908, 7.803], [14.046, 6.889, 3.508], [12.615, 10.282, 8.84], [8.844, 5.045, 7.695], [1.633, 11.166, 10.488], [1.348, 7.855, 8.713], [11.758, 13.722, 9.747], [5.403, 7.611, 7.916], [3.422, 8.249, 1.917], [11.045, 9.36, 3.598], [7.459, 11.788, 14.115], [11.733, 5.373, 0.174], [0.244, 5.331, 11.44], [8.987, 9.246, 7.985], [7.641, 7.96, 13.29], [0.515, 13.226, 7.433], [3.046, 10.562, 7.139], [13.527, 8.822, 12.436], [11.994, 7.506, 6.522], [3.574, 3.174, 12.331], [9.67, 1.605, 7.629], [2.993, 7.404, 5.348], [6.382, 1.242, 0.119]], "Te": [[7.92, 0.484, 11.08], [5.878, 10.175, 4.397], [9.53, 3.789, 3.416], [3.219, 2.036, 2.274], [7.063, 0.758, 4.118], [4.056, 12.513, 2.127], [10.534, 6.809, 10.677], [3.054, 14.093, 12.595], [13.286, 3.007, 2.918], [7.229, 12.293, 7.056]]}}, "run_times": ["melt and quench on a learned NEP in LAMMPS, and an anneal on PET-MAD-S 1.6, 6 runs (96 to 104 atoms): 964 to 1,099 s each on 4 vCPUs (AMD EPYC).", "r²SCAN+rVV10 relaxation in VASP, 6 runs (96 to 104 atoms): 413 to 1,476 s each on 16 vCPUs (AMD EPYC, Intel Xeon).", "r²SCAN response to a field in VASP, 4 runs (96 to 104 atoms): 1,507 to 2,347 s each on 16 vCPUs (AMD EPYC, Intel Xeon).", "r²SCAN+rVV10 force constants in VASP, 4 runs (96 to 104 atoms): 477 to 585 s each on 16 vCPUs (AMD EPYC).", "r²SCAN+rVV10 elastic constants in VASP, 6 runs (96 to 104 atoms): 597 to 1,127 s each on 16 vCPUs (AMD EPYC).", "HSE06 levels in VASP, 4 runs (96 to 104 atoms): 190 to 247 s each on 16 vCPUs (AMD EPYC).", "r²SCAN optical spectrum in VASP, 4 runs (96 to 104 atoms): 285 to 758 s each on 16 vCPUs (AMD EPYC, Intel Xeon)."]}